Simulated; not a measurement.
{"series": "Guests making the same hops into vacancies of amorphous Cu₅₀Ta₅₀, in which only the guest changes", "guest": "Al", "host": "amorphous Cu₅₀Ta₅₀", "what": "One Al atom on a site of Cu or Ta, hopping into a vacancy of that site's element beside it. A real glass needn't diffuse by vacancies, which can close up, above all when it's warm.", "method": "Plane-wave PAW DFT in our DFT code, in neutral cells at the host's own lattice, with a Gaussian smearing of 0.1 eV and no vibrational terms. r²SCAN relaxed the atoms to about 0.025 eV/Å, and ran climbing-image elastic bands to 0.06, at the one k-point (¼, ¼, ¼) and without the program's default test that a top has only one unstable direction. Its energies are single points with a search for lower electronic states, on a shifted 2×2×2 mesh, with a smooth cutoff centred on 510 eV, and are extrapolated to no smearing. PBEsol and RPBE have the same structures, scaled to the host's volume in that functional, with no relaxation or search of their own, so a very low barrier can come out negative. They start from r²SCAN's state, or for a foreign guest from V to Ni afresh, with a moment on it.", "search": "The learned potential PET-MAD-S 1.6 tried 24 random vacancies, each with up to three of its nearest like atoms. 12 stayed open at both ends of a hop with a barrier, and each took its easiest such hop. r²SCAN ran 10 of them for the host's own atom, and these are among those that it confirmed. So they aren't a fair sample of all its sites, and probably favour that atom over a guest. A guest starts from that atom's band. The potential also relaxed three bowed paths for it, and r²SCAN ran the lowest that went another way, if that was about as low. Other neighbours' hops, and the vacancy's way back round the guest, weren't tried.", "definitions": "The substitution energy is that of exchanging a host atom for the guest, with both elements as reservoirs. It and the binding count from any lower state to which the host relaxed once its atom was put back (host_settled_by_eV). A vacancy's formation energy is against its own element too. The binding is positive where the guest makes the vacancy cheaper to form. The barrier is the path's top over its start. The activation over the host's own atom is the guest's barrier, less that atom's on the same hop and less the binding. An element's reference is its crystal, relaxed in each functional: face-centred cubic Al; face-centred cubic Cu; body-centred cubic Ta. A rate is (kT/h) exp(−barrier/kT), with that prefactor assumed, for a guest that is already at the start. It ignores the hop back, and so is no rate of diffusion. Neighbours lie within 0.45 Å of the sum of the two covalent radii. Charges and volumes are Bader's, and are null where the program warned of unstable basins at or beside the guest, and for Be, whose charges proved erratic. Moments are Hirshfeld's, and in a host that is otherwise no magnet a small one on the cell alone may be an artefact. atoms_near lists those within 3.6 Å of the guest, by their x, y and z from it in Å. band is at the one k-point, and gives each image's distance of the guest from its start in Å, and its energy in eV. Of the other bands, an unfinished one was usually stopped as too high, so its top is no saddle, and one to no well ends under 0.05 eV below its top. band's_warnings are the program's own codes. estimated_change_at_a_relaxed_volume_eV comes from the pressures and the bulk modulus, and isn't included in any value.", "lab_check": "This missed its check. In 14 cases in glasses of metals alone, changes between guests in the main method's mean activation over the host's own atom were set against those in measured activation energies of diffusion (Hahn et al., 1987; Dörner and Mehrer, 1991; Sharma et al., 1994; Faupel et al., 2003). They were off by a mean of 0.28 eV, or 99% of their measured size, and 3 of the 6 over 0.3 eV had the right sign. No barrier, binding, substitution energy or vacancy's energy was checked by itself.", "known_errors": "Sites differ, and one guest's barriers in one host scatter by a median 60% of their mean. A missed path leaves a barrier too high. Twice as many bowed paths from another seed moved 48 barriers by a mean of 0.000 eV (0.0% of their mean size). Going from the one k-point to the mesh moved 1309 barriers of voids and vacancies by a mean of 0.05 eV (5% of their mean size), and a 3×3×3 mesh then moved 16 voids' barriers by a mean of 0.02 eV (1% of their mean size). VASP's r²SCAN, on the same structures, differed from 23 barriers by a mean of 0.005 eV (0.5% of their mean size). The test of a top's order left 13 voids' barriers unchanged, 12 of them in metallic glasses. Three more, in trial cells of nitrides, gave no comparison, as the repeat found a lower start. No larger cell was tried.", "the_host": {"cells": "3 periodic cells with no surface, chosen from four or five for a low energy and no strong Bragg peak, though so small a cell can be partly ordered or demixed. Learned potentials quenched them from the melt (NEP89, under 1 GPa, at about 2 K/ps; PET-MAD-S 1.6 at about 50 K/ps). The learned PET-MAD-S 1.6 annealed each briefly and kept whichever of 550 or more local disturbances, swaps of unlike atoms among them, lowered it, and r²SCAN relaxed it to about zero stress. Such a glass can still settle further, and a deposited film can be more porous, less pure or crystalline.", "atoms_in_a_cell": {"Cu": 50, "Ta": 50}, "in_r²SCAN_without_spin": {"density_g_cm3": 13.54, "one_cell's_rough_bulk_modulus_GPa": 190, "states_at_the_Fermi_level_per_eV_and_atom": 0.66}}, "over_the_hops": {"on_Cu_sites": {"substitution_energy_eV": {"count": 2, "mean": {"r²SCAN": -0.66, "PBEsol": -0.54, "RPBE": -0.59}, "r²SCAN's_range": [-0.78, -0.54], "r²SCAN's_standard_error": 0.12, "methods'_agreement_beyond_0.05_eV": {"on_each_member's_sign": {"agree": 2, "disagree": 0}, "on_each_pair's_order": {"agree": 1, "disagree": 0}}}, "binding_to_the_vacancy_eV": {"count": 2, "mean": {"r²SCAN": 0.11, "PBEsol": 0.1, "RPBE": 0.11}, "r²SCAN's_range": [0.08, 0.14], "r²SCAN's_standard_error": 0.03, "methods'_agreement_beyond_0.05_eV": {"on_each_member's_sign": {"agree": 2, "disagree": 0}, "on_each_pair's_order": {"agree": 1, "disagree": 0}}}, "barrier_eV": {"count": 2, "mean": {"r²SCAN": 0.71, "PBEsol": 0.6, "RPBE": 0.53}, "r²SCAN's_range": [0.12, 1.29], "r²SCAN's_standard_error": 0.59, "methods'_agreement_beyond_0.05_eV": {"on_each_member's_sign": {"agree": 1, "disagree": 0, "too_close_to_tell": 1}, "on_each_pair's_order": {"agree": 1, "disagree": 0}}}, "activation_over_the_host's_own_atom_eV": {"count": 2, "mean": {"r²SCAN": -0.18, "PBEsol": -0.24, "RPBE": -0.17}, "r²SCAN's_range": [-0.43, 0.07], "r²SCAN's_standard_error": 0.25, "methods'_agreement_beyond_0.05_eV": {"on_each_member's_sign": {"agree": 1, "disagree": 0, "too_close_to_tell": 1}, "on_each_pair's_order": {"agree": 1, "disagree": 0}}}}, "on_Ta_sites": {"substitution_energy_eV": {"count": 2, "mean": {"r²SCAN": -0.47, "PBEsol": -0.4, "RPBE": -0.43}, "r²SCAN's_range": [-0.83, -0.1], "r²SCAN's_standard_error": 0.37, "methods'_agreement_beyond_0.05_eV": {"on_each_member's_sign": {"agree": 1, "disagree": 0, "too_close_to_tell": 1}, "on_each_pair's_order": {"agree": 1, "disagree": 0}}}, "binding_to_the_vacancy_eV": {"count": 2, "mean": {"r²SCAN": -0.02, "PBEsol": 0.03, "RPBE": 0.02}, "r²SCAN's_range": [-0.1, 0.06], "r²SCAN's_standard_error": 0.08, "methods'_agreement_beyond_0.05_eV": {"on_each_member's_sign": {"agree": 1, "disagree": 0, "too_close_to_tell": 1}, "on_each_pair's_order": {"agree": 1, "disagree": 0}}}, "barrier_eV": {"count": 2, "mean": {"r²SCAN": 0.31, "PBEsol": 0.24, "RPBE": 0.27}, "r²SCAN's_range": [0.15, 0.46], "r²SCAN's_standard_error": 0.16, "methods'_agreement_beyond_0.05_eV": {"on_each_member's_sign": {"agree": 2, "disagree": 0}, "on_each_pair's_order": {"agree": 1, "disagree": 0}}}, "activation_over_the_host's_own_atom_eV": {"count": 2, "mean": {"r²SCAN": -0.1, "PBEsol": -0.18, "RPBE": -0.15}, "r²SCAN's_range": [-0.22, 0.03], "r²SCAN's_standard_error": 0.13, "methods'_agreement_beyond_0.05_eV": {"on_each_member's_sign": {"agree": 1, "disagree": 0, "too_close_to_tell": 1}, "on_each_pair's_order": {"agree": 1, "disagree": 0}}}}}, "hops": [{"hop": 1, "cell": 1, "between_sites_of": "Cu", "barrier_eV": {"r²SCAN": 0.12, "PBEsol": 0.05, "RPBE": -0.02}, "end_over_start_eV": {"r²SCAN": -0.3, "PBEsol": -0.27, "RPBE": -0.36}, "substitution_energy_eV": {"r²SCAN": -0.78, "PBEsol": -0.66, "RPBE": -0.68}, "binding_to_the_vacancy_eV": {"r²SCAN": 0.14, "PBEsol": 0.15, "RPBE": 0.14}, "activation_over_the_host's_own_atom_eV": {"r²SCAN": -0.43, "PBEsol": -0.46, "RPBE": -0.38}, "barrier_of_the_host's_own_atom_eV": {"r²SCAN": 0.41, "PBEsol": 0.36, "RPBE": 0.22}, "vacancy's_formation_energy_with_no_guest_eV": {"r²SCAN": 1.81, "PBEsol": 1.83, "RPBE": 1.63}, "log10_of_the_hop's_rate_per_s": {"100 °C": {"r²SCAN": 11.3, "PBEsol": 12.2, "RPBE": 12.9, "spread": 1.6}, "400 °C": {"r²SCAN": 12.3, "PBEsol": 12.8, "RPBE": 13.1, "spread": 0.8}}, "in_r²SCAN": {"with_no_vacancy": {"distance_from_the_site_Å": 0.1, "neighbours": {"Cu": {"count": 5, "shortest_Å": 2.41, "mean_Å": 2.59}, "Ta": {"count": 8, "shortest_Å": 2.75, "mean_Å": 2.97}}, "charge_e": null, "moment_μB": 0.0}, "at_the_start": {"neighbours": {"Cu": {"count": 3, "shortest_Å": 2.45, "mean_Å": 2.55}, "Ta": {"count": 8, "shortest_Å": 2.74, "mean_Å": 2.91}}, "charge_e": null, "moment_μB": 0.0, "atoms_near": "Cu -1.40 0.94 -1.78; Cu -1.39 2.15 0.25; Cu 0.76 0.35 -2.48; Ta 1.52 -1.99 -1.12; Ta 2.30 0.63 1.47; Ta -0.99 0.70 2.53; Ta -2.79 -0.24 0.67; Ta 0.85 -1.84 2.05; Ta -1.45 -1.85 -1.78; Ta 1.10 2.59 -0.90; Cu 0.59 2.57 1.64; Ta 3.09 0.38 -1.08"}, "at_the_top": {"neighbours": {"Cu": {"count": 2, "shortest_Å": 2.58, "mean_Å": 2.76}, "Ta": {"count": 7, "shortest_Å": 2.7, "mean_Å": 2.86}}, "charge_e": 0.43, "volume_Å³": 13.7, "moment_μB": 0.0, "atoms_near": "Cu -1.07 1.35 -1.92; Ta 1.89 -1.25 -1.47; Ta -2.67 0.45 0.41; Ta -0.78 1.43 2.27; Ta 1.58 -1.33 1.89; Ta -1.19 -1.33 -2.17; Cu -1.11 2.73 -0.02; Ta 2.52 1.25 1.04; Cu 1.07 0.97 -2.82; Ta 0.20 -3.18 -0.31; Ta 1.28 3.07 -1.24; Ta -2.61 -2.45 -0.05; Cu 0.88 3.22 1.32"}, "moving_most_across_the_top": "the guest", "at_the_end": {"neighbours": {"Ta": {"count": 9, "shortest_Å": 2.66, "mean_Å": 2.84}}, "charge_e": null, "moment_μB": 0.0}, "jump_Å": 1.89, "neighbours_left_behind": 6, "other_atoms_that_moved_over_1_Å": [], "band": [[0.0, 0.0], [0.1, 0.02], [0.3, 0.07], [0.8, 0.15], [1.1, 0.06], [1.6, -0.17], [1.9, -0.29]], "moved_with_spin": false, "rise_in_the_cell's_pressure_from_start_to_top_GPa": 0.12, "estimated_change_at_a_relaxed_volume_eV": {"barrier": 0.0}}}, {"hop": 2, "cell": 1, "between_sites_of": "Ta", "barrier_eV": {"r²SCAN": 0.46, "PBEsol": 0.35, "RPBE": 0.36}, "end_over_start_eV": {"r²SCAN": 0.1, "PBEsol": 0.08, "RPBE": 0.08}, "substitution_energy_eV": {"r²SCAN": -0.1, "PBEsol": -0.04, "RPBE": -0.08}, "binding_to_the_vacancy_eV": {"r²SCAN": 0.06, "PBEsol": 0.11, "RPBE": 0.08}, "activation_over_the_host's_own_atom_eV": {"r²SCAN": -0.22, "PBEsol": -0.33, "RPBE": -0.33}, "barrier_of_the_host's_own_atom_eV": {"r²SCAN": 0.62, "PBEsol": 0.58, "RPBE": 0.61}, "vacancy's_formation_energy_with_no_guest_eV": {"r²SCAN": 2.24, "PBEsol": 2.27, "RPBE": 2.0}, "log10_of_the_hop's_rate_per_s": {"100 °C": {"r²SCAN": 6.6, "PBEsol": 8.1, "RPBE": 8.0, "spread": 1.5}, "400 °C": {"r²SCAN": 9.7, "PBEsol": 10.5, "RPBE": 10.4, "spread": 0.8}}, "in_r²SCAN": {"with_no_vacancy": {"distance_from_the_site_Å": 0.1, "neighbours": {"Cu": {"count": 4, "shortest_Å": 2.59, "mean_Å": 2.68}, "Ta": {"count": 10, "shortest_Å": 2.63, "mean_Å": 3.03}}, "charge_e": null, "moment_μB": 0.0}, "at_the_start": {"neighbours": {"Cu": {"count": 4, "shortest_Å": 2.57, "mean_Å": 2.64}, "Ta": {"count": 8, "shortest_Å": 2.83, "mean_Å": 3.1}}, "charge_e": null, "moment_μB": 0.0, "atoms_near": "Cu 0.93 -1.95 1.38; Cu -0.14 -0.75 -2.53; Cu -0.98 -0.70 2.39; Cu -0.02 1.59 -2.16; Ta 1.44 2.42 0.22; Ta -2.91 0.54 0.76; Ta 1.88 -2.16 -1.08; Ta -2.49 0.43 -1.79; Ta -1.34 2.83 -0.13; Ta 1.51 0.31 2.73; Ta -0.69 2.01 2.32; Ta 2.52 0.68 -2.08; Ta 3.38 0.14 0.61"}, "at_the_top": {"neighbours": {"Cu": {"count": 3, "shortest_Å": 2.48, "mean_Å": 2.54}, "Ta": {"count": 4, "shortest_Å": 2.86, "mean_Å": 2.98}}, "charge_e": 1.05, "volume_Å³": 12.8, "moment_μB": 0.0, "atoms_near": "Cu 0.52 0.12 -2.42; Cu 1.59 -1.10 1.62; Cu -0.32 0.16 2.58; Ta -1.91 1.38 -1.62; Ta -2.28 1.42 0.98; Ta 2.54 -1.27 -0.82; Cu 0.64 2.41 -1.92; Ta 0.42 -3.22 0.19; Cu -0.49 -2.28 2.45; Ta -3.33 -0.95 -0.68; Cu -2.55 -0.84 2.31; Cu -1.69 -2.87 -1.33"}, "moving_most_across_the_top": "the guest", "at_the_end": {"neighbours": {"Cu": {"count": 4, "shortest_Å": 2.59, "mean_Å": 2.74}, "Ta": {"count": 6, "shortest_Å": 2.8, "mean_Å": 2.99}}, "charge_e": 0.85, "volume_Å³": 12.9, "moment_μB": 0.0}, "jump_Å": 2.07, "neighbours_left_behind": 6, "other_atoms_that_moved_over_1_Å": [], "band": [[0.0, 0.0], [0.3, 0.07], [0.6, 0.29], [1.1, 0.45], [1.4, 0.35], [1.8, 0.13], [2.1, 0.05]], "moved_with_spin": false, "rise_in_the_cell's_pressure_from_start_to_top_GPa": 0.02, "estimated_change_at_a_relaxed_volume_eV": {"barrier": 0.0}}}, {"hop": 3, "cell": 2, "between_sites_of": "Ta", "barrier_eV": {"r²SCAN": 0.15, "PBEsol": 0.12, "RPBE": 0.19}, "end_over_start_eV": {"r²SCAN": -0.11, "PBEsol": -0.08, "RPBE": -0.08}, "substitution_energy_eV": {"r²SCAN": -0.83, "PBEsol": -0.76, "RPBE": -0.78}, "binding_to_the_vacancy_eV": {"r²SCAN": -0.1, "PBEsol": -0.04, "RPBE": -0.04}, "activation_over_the_host's_own_atom_eV": {"r²SCAN": 0.03, "PBEsol": -0.02, "RPBE": 0.02}, "barrier_of_the_host's_own_atom_eV": {"r²SCAN": 0.22, "PBEsol": 0.18, "RPBE": 0.2}, "vacancy's_formation_energy_with_no_guest_eV": {"r²SCAN": 2.41, "PBEsol": 2.34, "RPBE": 2.19}, "log10_of_the_hop's_rate_per_s": {"100 °C": {"r²SCAN": 10.8, "PBEsol": 11.3, "RPBE": 10.4, "spread": 0.9}, "400 °C": {"r²SCAN": 12.0, "PBEsol": 12.3, "RPBE": 11.8, "spread": 0.5}}, "in_r²SCAN": {"with_no_vacancy": {"distance_from_the_site_Å": 0.1, "neighbours": {"Cu": {"count": 5, "shortest_Å": 2.4, "mean_Å": 2.63}, "Ta": {"count": 6, "shortest_Å": 2.78, "mean_Å": 2.86}}, "charge_e": 1.0, "volume_Å³": 10.0, "moment_μB": 0.0}, "at_the_start": {"neighbours": {"Cu": {"count": 5, "shortest_Å": 2.47, "mean_Å": 2.63}, "Ta": {"count": 5, "shortest_Å": 2.85, "mean_Å": 2.88}}, "charge_e": 0.99, "volume_Å³": 11.2, "moment_μB": 0.0, "atoms_near": "Cu 0.76 -1.39 1.90; Cu 0.76 1.07 2.16; Cu -1.89 1.69 -0.63; Cu 2.24 0.73 -1.25; Ta -2.04 -0.60 -1.90; Ta -0.43 -2.81 -0.23; Cu -1.51 1.80 1.68; Ta 0.65 -1.38 -2.46; Ta 0.62 2.83 -0.01; Ta 0.14 1.48 -2.52; Cu 2.96 -0.84 0.84; Cu 2.84 1.62 0.97"}, "at_the_top": {"neighbours": {"Cu": {"count": 4, "shortest_Å": 2.46, "mean_Å": 2.52}, "Ta": {"count": 6, "shortest_Å": 2.73, "mean_Å": 3.08}}, "charge_e": 1.14, "volume_Å³": 11.2, "moment_μB": 0.0, "atoms_near": "Cu 1.56 -1.24 1.45; Cu -1.18 1.92 -1.07; Cu -0.74 2.11 1.25; Cu 1.48 1.21 1.73; Ta -1.31 -0.42 -2.36; Ta 0.32 -2.71 -0.62; Ta -2.45 -1.93 -0.25; Ta -0.83 -2.34 2.09; Ta 1.36 2.92 -0.41; Ta 1.38 -1.20 -2.78; Ta 0.88 1.64 -2.93; Cu 2.98 0.90 -1.63; Ta -3.44 0.79 -0.07"}, "moving_most_across_the_top": "the guest", "at_the_end": {"neighbours": {"Cu": {"count": 4, "shortest_Å": 2.4, "mean_Å": 2.61}, "Ta": {"count": 7, "shortest_Å": 2.78, "mean_Å": 3.01}}, "charge_e": null, "moment_μB": 0.0}, "jump_Å": 2.14, "neighbours_left_behind": 4, "other_atoms_that_moved_over_1_Å": [], "band": [[0.0, 0.0], [0.5, 0.1], [0.9, 0.14], [1.3, 0.05], [1.6, -0.04], [1.9, -0.17], [2.1, -0.21]], "moved_with_spin": false, "rise_in_the_cell's_pressure_from_start_to_top_GPa": -0.06, "estimated_change_at_a_relaxed_volume_eV": {"barrier": -0.01}}}, {"hop": 4, "cell": 3, "between_sites_of": "Cu", "barrier_eV": {"r²SCAN": 1.29, "PBEsol": 1.15, "RPBE": 1.09}, "end_over_start_eV": {"r²SCAN": 0.48, "PBEsol": 0.43, "RPBE": 0.34}, "substitution_energy_eV": {"r²SCAN": -0.54, "PBEsol": -0.43, "RPBE": -0.49}, "binding_to_the_vacancy_eV": {"r²SCAN": 0.08, "PBEsol": 0.06, "RPBE": 0.08}, "activation_over_the_host's_own_atom_eV": {"r²SCAN": 0.07, "PBEsol": -0.01, "RPBE": 0.03}, "barrier_of_the_host's_own_atom_eV": {"r²SCAN": 1.14, "PBEsol": 1.1, "RPBE": 0.97}, "vacancy's_formation_energy_with_no_guest_eV": {"r²SCAN": 0.45, "PBEsol": 0.48, "RPBE": 0.47}, "log10_of_the_hop's_rate_per_s": {"100 °C": {"r²SCAN": -4.6, "PBEsol": -2.6, "RPBE": -1.8, "spread": 2.8}, "400 °C": {"r²SCAN": 3.5, "PBEsol": 4.6, "RPBE": 5.0, "spread": 1.5}}, "in_r²SCAN": {"with_no_vacancy": {"distance_from_the_site_Å": 0.1, "neighbours": {"Cu": {"count": 6, "shortest_Å": 2.36, "mean_Å": 2.62}, "Ta": {"count": 6, "shortest_Å": 2.63, "mean_Å": 2.81}}, "charge_e": 0.99, "volume_Å³": 9.1, "moment_μB": 0.0}, "at_the_start": {"neighbours": {"Cu": {"count": 5, "shortest_Å": 2.36, "mean_Å": 2.56}, "Ta": {"count": 6, "shortest_Å": 2.62, "mean_Å": 2.78}}, "charge_e": 0.91, "volume_Å³": 9.4, "moment_μB": 0.0, "atoms_near": "Cu -0.71 0.55 -2.18; Cu 1.22 1.41 1.60; Cu 1.27 1.96 -0.87; Cu -1.14 -2.17 0.92; Ta 1.63 -1.52 1.38; Ta -1.33 0.14 2.29; Ta 1.37 -1.07 -2.04; Ta -2.68 -0.10 -0.58; Ta -1.24 2.46 -0.11; Cu -1.08 -2.19 -1.49; Ta 3.21 0.27 -0.09; Cu 0.84 -0.18 3.43"}, "at_the_top": {"neighbours": {"Cu": {"count": 3, "shortest_Å": 2.33, "mean_Å": 2.37}, "Ta": {"count": 5, "shortest_Å": 2.58, "mean_Å": 2.85}}, "charge_e": 1.15, "volume_Å³": 10.0, "moment_μB": 0.0, "atoms_near": "Cu -1.37 -1.23 1.43; Cu -1.66 -1.25 -1.13; Cu -0.68 1.75 -1.52; Ta 1.71 0.76 -1.77; Ta 1.54 -0.20 2.12; Ta -2.75 1.01 -0.10; Ta -1.22 1.18 2.39; Cu -0.35 -0.43 -3.04; Ta 2.92 -1.26 -0.21; Cu 1.25 3.09 -0.36; Ta 0.48 -3.28 1.05; Cu 1.17 2.57 2.08; Ta 3.20 1.51 0.59"}, "moving_most_across_the_top": "the guest", "at_the_end": {"neighbours": {"Cu": {"count": 3, "shortest_Å": 2.35, "mean_Å": 2.57}, "Ta": {"count": 6, "shortest_Å": 2.68, "mean_Å": 2.78}}, "charge_e": 0.65, "volume_Å³": 11.7, "moment_μB": 0.0}, "jump_Å": 2.83, "neighbours_left_behind": 7, "other_atoms_that_moved_over_1_Å": [], "band": [[0.0, 0.0], [0.1, 0.17], [0.7, 0.88], [1.3, 1.28], [1.8, 1.07], [2.3, 0.75], [2.6, 0.61], [2.8, 0.58]], "moved_with_spin": false, "rise_in_the_cell's_pressure_from_start_to_top_GPa": 0.36, "estimated_change_at_a_relaxed_volume_eV": {"barrier": 0.01}}}], "run_times": ["r²SCAN relaxations and elastic bands in our DFT code, for a hop into a vacancy, 6 runs (99 atoms): 27 to 36 s each on one H200.", "searches for lower electronic states, and single points in r²SCAN, PBEsol and RPBE, in our DFT code, 14 runs (99 to 100 atoms): 47 to 163 s each on one H200.", "a search for paths on the learned potential PET-MAD-S 1.6, 4 runs (99 atoms): 315 to 773 s each on 4 vCPUs (AMD EPYC, Intel Xeon).", "r²SCAN relaxations in our DFT code, of a guest on the host's site, 4 runs (100 atoms): 265 to 325 s each on 8 vCPUs (AMD EPYC).", "r²SCAN relaxations and elastic bands in our DFT code, for a hop into a vacancy, 2 runs (99 atoms): 28 to 32 s each on one H100.", "r²SCAN relaxation of an element's crystal in our DFT code, 3 runs (1 atoms): 6 to 11 s each on 8 vCPUs (AMD EPYC).", "PBEsol relaxation of an element's crystal in our DFT code, 3 runs (1 atoms): 5 to 8 s each on 8 vCPUs (AMD EPYC).", "RPBE relaxation of an element's crystal in our DFT code, 3 runs (1 atoms): 6 to 9 s each on 8 vCPUs (AMD EPYC).", "searches for lower electronic states, and single points in r²SCAN, PBEsol and RPBE, in our DFT code (100 atoms): 58 s on one H100."]}